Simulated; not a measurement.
{"formula": "Ti3O5(OH)2", "space_group": "C2/m", "property": "the paramagnet's gap, local moments and mass enhancement, from its d electrons' repulsion", "method": {"name": "DFT+DMFT, starting from the crystal as relaxed in r²SCAN+rVV10", "program": "w2dynamics 1.1.5; Quantum ESPRESSO 7.5; TRIQS 4.0.2", "settings": {"double_counting": "following", "bands": "pbesol", "kelvin": 600, "anion_u": true}, "run_in": "PBEsol+DMFT at 600 K", "by_quantity": ["band gap: PBEsol+DMFT at 600 K, paramagnetic"], "in_general": "Dynamical mean-field theory solves open d shells' density–density repulsion by quantum Monte Carlo, without magnetic order, spin–orbit coupling or correlations between atoms. It starts from DFT, with a fixed U lowering anions' p levels. U is from linear response (±0.5 eV), and J 70% of the atom's. Gaps are mostly within 1 eV of measurement (Fe₂O₃'s is nearly doubled), γ within about threefold. Some Mott insulators stay metallic. This calculation starts from PBEsol's bands. In our tests its gaps on r²SCAN's and PBEsol's bands differed by up to about 0.8 eV, either way. On r²SCAN's its γ was lower in 9 of 10 metals, typically by 15%, and so further below measurement in 8. On r²SCAN's bands over a third of the high-spin oxides of Mn, Fe and Co didn't settle, and so got no values. On PBEsol's, the fluoride MnF₂'s gap is 2 to 4 eV too narrow. Quantum ESPRESSO gives the bands and U. TRIQS gives the orbitals and lattice sums, and w2dynamics the Monte Carlo, which TRIQS repeats. Our own scripts run the loop, fit the self-energy, and derive gaps, masses and γ.", "caveats": ["A broad band may give none, though it holds many states. The gap is found from a self-energy that is continued from imaginary frequencies, so gaps that differ by under about 0.4 eV may differ only by noise.", "Hund's coupling, the double counting and the use of a U on anions were chosen here to suit measured gaps, masses and heat capacities, perhaps including this crystal's."]}, "caution": "Some of these results are doubtful; see the notes after them.", "structure": {"cell": {"a": 15.793, "b": 3.724, "c": 9.412, "beta": 98.29}, "sites": [["Ti", "4i", 0.1229, 0, 0.349], ["Ti", "4i", 0.1736, 0, 0.0172], ["Ti", "4i", 0.2286, 0, 0.7162], ["O", "4i", 0.0131, 0, 0.3581], ["O", "4i", 0.0779, 0, 0.1165], ["O", "4i", 0.133, 0, 0.8322], ["O", "4i", 0.1695, 0, 0.545], ["O", "4i", 0.2393, 0, 0.244], ["O", "4i", 0.2936, 0, 0.9545], ["O", "4i", 0.3467, 0, 0.6699], ["H", "4i", 0.0163, 0, 0.104], ["H", "4i", 0.044, 0, 0.6983]], "relaxed_in": "r²SCAN+rVV10", "starting_structure": "a calculated one from the Materials Project"}, "values": {"paramagnet's_state_by_DMFT_(insulator_semimetal_bad_metal_damped_metal_or_Fermi_liquid)": "insulator", "paramagnet's_gap_by_DMFT_in_eV": 4.1, "magnetic_ions'_share_of_the_states_at_the_poorer_edge_of_the_gap_by_DMFT_taken_as_0_if_there_is_no_gap_or_a_wide_band_sets_it_in_%": 0, "mass_enhancement_by_DMFT": null, "electronic_heat_capacity_coefficient_γ_by_DMFT_per_formula_unit_in_mJ/(mol_K²)": null, "paramagnet's_largest_lasting_local_moment_along_one_axis_by_DMFT_in_μB": 0.1, "largest_instantaneous_local_moment_along_one_axis_by_DMFT_in_μB": 1.18}, "notes_on_the_results": {"notes": ["DFT+DMFT of the paramagnet at 600 K, by w2dynamics and TRIQS on Quantum ESPRESSO's PBEsol bands without spin. The p levels are lowered by a fixed U, from linear response in other compounds: 8 eV on O. The d shells have U from linear response and J at 70% of the free atom's: 4.7 and 0.57 eV for Ti1; 4.7 and 0.57 eV for Ti2; 4.7 and 0.57 eV for Ti3.", "The paramagnet is an insulator, with a gap of 4.1 eV, where the bands have a gap of 3.6 eV. In their nearest 0.5 eV, the main bodies of states are 2% Ti1 d, 1% Ti2 d and 2% Ti3 d on the filled side and 11% Ti1 d, 59% Ti2 d and 22% Ti3 d on the empty one. They begin 0.2 eV further apart than the gap's edges, so the few states that set it may be of another kind.", "Ti1's d shell holds 1.56 electrons with its share of the bonds (1.80 in the bands), and that number fluctuates by ±0.94. Electrons in each orbital, lowest level first (x lies along a, and z at right angles to a and b): dyz 0.21; dxz 0.28; dxy 0.30; dz² 0.37; dx²−y² 0.41.", "Ti1's moment is 1.18 μB at any instant, as a root mean square along one axis, and 0.06 μB of that lasts rather than being screened. Its d states peak at about +3.6 and +5.5 eV from the middle of the gap.", "Ti2's d shell holds 1.55 electrons with its share of the bonds (1.79 in the bands), and that number fluctuates by ±0.94. Electrons in each orbital, lowest level first (x lies along a, and z at right angles to a and b): dxy 0.22; mixed 0.25; dyz 0.29; mixed 0.38; mixed 0.41.", "Ti2's moment is 1.18 μB at any instant, as a root mean square along one axis, and 0.02 μB of that lasts rather than being screened. Its d states peak at about +2.4 and +4.8 eV from the middle of the gap.", "Ti3's d shell holds 1.55 electrons with its share of the bonds (1.78 in the bands), and that number fluctuates by ±0.93. Electrons in each orbital: 0.19; 0.30; 0.31; 0.37; 0.38.", "Ti3's moment is 1.18 μB at any instant, as a root mean square along one axis, and 0.00 μB of that lasts rather than being screened. Its d states peak at about −4.4, +2.9 and +4.5 eV from the middle of the gap. Peaks that lie over 1 eV away are rough, and may merge. A broad band may give none, though it holds many states. The gap is found from a self-energy that is continued from imaginary frequencies, so gaps that differ by under about 0.4 eV may differ only by noise."], "on_the_method": {"caveats": ["In their nearest 0.5 eV, the main bodies of states are 2% Ti1 d, 1% Ti2 d and 2% Ti3 d on the filled side and 11% Ti1 d, 59% Ti2 d and 22% Ti3 d on the empty one. They begin 0.2 eV further apart than the gap's edges, so the few states that set it may be of another kind."]}}, "run_times": {"this_calculation": ["Quantum ESPRESSO, DFPT@PBEsol linear-response Hubbard U with its ground state (24 atoms, 3 perturbed atoms, coarse k- and q-meshes): 56 min on 16 vCPUs (AMD EPYC)."]}}